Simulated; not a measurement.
{"material": "amorphous SiO₂/largely crystalline HfO₂ with an oxide layer of 75% Al and 25% Ac", "family": "dipole layers between amorphous silica and largely crystalline hafnia", "design": {"dopant": "Ac", "codopant": "Al", "share": 75}, "added_cations_1e14_per_cm2": {"Ac": 1.81, "Al": 5.44}, "method": "Learned potentials made this structure. NEP89 quenched the two films, and PET-MAD relaxed them, and then, with every mass set to 25 u, melted the middle of the stack at 5000 K, held it at 3200 K for 4.5 ps, cooled it to 1400 K in 9 ps and then to 100 K, and relaxed it. r²SCAN at 500 eV (PAW, Γ point, dipole correction) then relaxed it for up to 12 steps, towards 0.12 eV/Å. Atoms tagged 0 stayed where the potentials put them, and those tagged 2 moved as one body. The undoped stacks' and crystalline oxides' values were calculated beforehand in the DFT code, with the same PAW files. A threshold shift is the vacuum step of a blank, which is the same stack with a layer of HfO₂, less this stack's.", "check_against_measurements": "This method missed its check: for six elements, differences between mean shifts were 0.32 V off, where 0.25 was allowed and predicting no change gives 0.44. That supports a large change's direction, and not its size. The other quantities are unchecked. No measured shift was compared for Ac. Measured with Al alone, in other stacks: +40 mV for each 10¹⁴/cm² (Suarez-Segovia et al., IEEE Electron Device Letters), and +0.12 V for 0.56 nm of its oxide (Zheng et al., IEEE Transactions on Electron Devices, 2022).", "limits": "There is no silicon channel, gate metal or fixed charge, and the layer was put at the interface by hand. The potentials have no explicit long-range electrostatics. PET-MAD's energies favour large dipoles more than r²SCAN's do, so it probably exaggerates differences between layers. The slab's free faces can set its gap. The melt's height is fixed by an assumed volume for each oxide, which the added thickness mostly repeats.", "note": "This is one small glass. Its step scatters from glass to glass by 0.6 to 1.2 V, depending on the layer, so only the mean of many is a prediction. A state's shares are as the DFT code divides it among the atoms, and another division would give other shares.", "zero_of_the_shifts": "The blank only adds HfO₂ to HfO₂, which should shift nothing, yet its vacuum step lies 0.26 ± 0.05 V from that of the stack with no layer, for an unknown cause. So the zero of these shifts is unsure by about that much, and those from the blank were mostly more negative than the measured ones. This layer's mean shift is negative from the blank and positive from the stack with no layer, so the calculation doesn't show which way it moves a threshold.", "threshold_shift_of_all_cells_V": {"mean": -0.082, "standard_error": 0.082, "cells": 128, "mean_from_the_stack_with_no_layer": 0.183}, "r2SCAN": {"vacuum_step_hafnia_less_silica_eV": -0.836, "slab_gap_eV": 4.375, "highest_filled_state_shares": {"Si": 0.0, "O": 0.95, "Hf": 0.05, "Al": 0.0, "Ac": 0.0}, "lowest_empty_state_shares": {"Si": 0.0, "O": 0.42, "Hf": 0.56, "Al": 0.01, "Ac": 0.0}, "threshold_shift_V": -1.017, "largest_force_left_eV_per_angstrom": 0.03, "dopants": {"Ac": {"effective_coordination_number": 5.4, "oxygen_bond_angstrom": 2.534, "share_of_its_oxygens_on_Si": 0.18, "share_of_its_oxygens_on_Hf": 0.82}, "Al": {"effective_coordination_number": 4.24, "oxygen_bond_angstrom": 1.805, "share_of_its_oxygens_on_Si": 0.43, "share_of_its_oxygens_on_Hf": 0.52}}, "Si_O_Si_bridges": 42, "oxygens_on_one_Si": 12, "O_O_bonds": 0}, "structure_from_the_learned_potentials": {"cell_angstrom": [10.5, 10.5, 29.0], "elements": "Si Si Si O O O O O Si O O O O O O O O O Si O Si O O O Si O O O O O Si O Si O O Si Si O Si Si Si O O O Si O O O Si O O Si O Si Si O O O O O O O O Si O O O Si Si O Si Si Hf O O Hf Hf O Hf O O O O O O Hf O Hf O Hf Hf O O Hf Hf O O O O Hf O O Hf O O O O Hf Hf Hf O Hf O O O O O Hf O O O O O Hf O Hf Hf O Hf O O O Hf O Hf O O O O O Hf O O O O O Al O O Al O O O O O Al Ac Ac O Al O O Al Al", "tags": "10100011001001011011010010101011010110001111011001101101000110010101100012212221222112122222121212221112112111221111212111212122111122222121112111111111111111111111", "positions_angstrom": [[4.897, 8.451, 11.514], [5.356, 6.507, 6.059], [5.536, 1.64, 9.39], [4.18, 5.397, 5.898], [1.628, 4.806, 5.826], [1.114, 8.47, 7.993], [4.79, 2.418, 10.571], [2.973, 2.773, 12.531], [8.049, 5.33, 6.27], [6.78, 2.412, 8.723], [9.496, 2.063, 15.896], [6.089, 2.103, 6.207], [2.906, 4.525, 8.122], [2.858, 5.651, 16.436], [0.042, 10.028, 6.194], [8.881, 3.067, 11.543], [5.655, 4.602, 13.036], [6.75, 5.894, 5.465], [2.835, 5.569, 9.372], [5.945, 9.494, 12.216], [1.043, 8.726, 6.4], [5.426, 7.96, 10.053], [2.514, 9.02, 5.841], [9.442, 9.755, 8.527], [0.747, 1.992, 9.592], [4.476, 9.098, 7.745], [3.356, 8.859, 11.302], [7.927, 3.803, 6.779], [1.635, 10.199, 12.647], [8.487, 1.21, 6.976], [9.792, 4.232, 10.872], [2.307, 2.07, 10.043], [0.017, 8.71, 9.15], [7.16, 8.032, 14.78], [3.513, 2.834, 6.185], [0.651, 9.631, 16.366], [9.424, 1.577, 11.887], [0.571, 7.324, 5.74], [4.574, 1.642, 6.558], [4.758, 7.742, 8.579], [2.799, 2.818, 14.174], [10.386, 1.136, 10.68], [6.266, 0.457, 10.232], [6.08, 1.539, 12.845], [0.358, 5.767, 6.179], [8.851, 5.1, 9.902], [0.883, 9.229, 10.379], [5.62, 6.753, 7.641], [9.351, 6.058, 8.705], [1.604, 6.077, 10.307], [0.099, 5.048, 12.061], [4.083, 9.208, 6.164], [3.51, 4.558, 10.5], [1.439, 6.034, 11.953], [9.804, 0.37, 7.398], [9.657, 7.415, 9.512], [4.896, 7.964, 5.44], [0.142, 5.61, 7.8], [4.504, 1.344, 8.163], [8.25, 0.466, 12.091], [0.306, 3.534, 9.813], [0.369, 1.413, 8.103], [4.37, 0.25, 5.74], [3.34, 2.986, 10.936], [9.456, 5.36, 5.444], [1.18, 7.588, 12.364], [3.315, 7.041, 8.745], [1.767, 8.958, 11.691], [6.608, 0.431, 11.824], [8.207, 6.273, 7.591], [3.06, 4.377, 6.499], [7.349, 2.369, 7.187], [6.177, 7.757, 18.395], [9.695, 5.106, 23.504], [6.198, 7.913, 23.56], [7.808, 10.377, 19.355], [0.948, 9.064, 23.129], [9.697, 10.356, 23.505], [7.945, 3.813, 23.133], [2.688, 5.574, 12.864], [0.947, 7.594, 21.738], [0.945, 5.07, 21.546], [2.695, 5.106, 23.5], [8.138, 3.581, 14.112], [10.104, 8.411, 16.586], [2.697, 1.23, 22.03], [2.262, 9.381, 16.316], [7.948, 9.063, 23.133], [6.193, 2.663, 23.561], [6.196, 1.227, 22.035], [0.946, 3.814, 23.128], [7.944, 2.342, 21.747], [6.423, 3.768, 19.142], [2.697, 6.48, 22.03], [8.01, 5.062, 19.417], [4.455, 10.319, 21.547], [4.234, 8.594, 18.285], [2.697, 7.916, 23.555], [4.452, 5.07, 21.548], [4.447, 3.814, 23.13], [2.65, 0.583, 19.823], [3.053, 6.157, 19.655], [4.48, 10.33, 19.368], [7.947, 7.593, 21.744], [0.39, 0.254, 17.557], [4.246, 3.672, 17.808], [7.946, 5.067, 21.55], [2.76, 7.107, 17.976], [9.928, 7.463, 18.41], [0.804, 10.204, 19.503], [4.449, 7.594, 21.742], [9.694, 1.228, 22.033], [6.025, 1.112, 19.731], [1.1, 3.061, 17.653], [9.463, 9.108, 19.481], [6.211, 9.076, 19.864], [7.946, 10.318, 21.55], [6.227, 3.067, 14.131], [6.196, 5.104, 23.507], [9.72, 1.129, 19.796], [0.832, 6.183, 17.744], [6.237, 1.623, 15.67], [0.945, 10.319, 21.546], [9.815, 2.184, 17.837], [9.7, 7.915, 23.556], [5.899, 2.367, 17.533], [4.45, 9.064, 23.131], [0.944, 2.343, 21.739], [4.7, 4.89, 19.358], [4.02, 3.597, 14.884], [1.379, 8.408, 18.837], [9.566, 6.271, 19.967], [6.198, 6.477, 22.034], [4.447, 2.344, 21.741], [9.696, 6.479, 22.032], [6.197, 10.354, 23.509], [2.698, 10.356, 23.499], [7.973, 6.576, 17.894], [2.694, 2.666, 23.554], [4.904, 6.316, 14.98], [1.154, 4.604, 16.526], [4.449, 0.747, 17.447], [9.697, 2.665, 23.558], [7.347, 9.227, 17.63], [4.928, 6.178, 17.708], [1.356, 3.4, 14.657], [1.089, 0.64, 13.918], [6.2, 4.14, 16.165], [6.231, 6.286, 19.898], [9.84, 3.18, 14.582], [10.303, 1.796, 13.279], [4.928, 7.372, 12.751], [2.689, 1.209, 14.722], [10.011, 4.834, 15.411], [4.816, 9.443, 15.137], [5.439, 7.982, 14.463], [7.864, 5.796, 15.411], [7.844, 10.327, 15.549], [9.055, 3.948, 18.244], [4.379, 5.721, 13.327], [0.088, 10.252, 14.99], [7.805, 1.308, 17.863], [4.53, 4.949, 16.278], [3.681, 10.455, 15.957]]}, "structure_after_r2SCAN": {"cell_angstrom": [10.5, 10.5, 29.0], "elements": "Si Si Si O O O O O Si O O O O O O O O O Si O Si O O O Si O O O O O Si O Si O O Si Si O Si Si Si O O O Si O O O Si O O Si O Si Si O O O O O O O O Si O O O Si Si O Si Si Hf O O Hf Hf O Hf O O O O O O Hf O Hf O Hf Hf O O Hf Hf O O O O Hf O O Hf O O O O Hf Hf Hf O Hf O O O O O Hf O O O O O Hf O Hf Hf O Hf O O O Hf O Hf O O O O O Hf O O O O O Al O O Al O O O O O Al Ac Ac O Al O O Al Al", "tags": "10100011001001011011010010101011010110001111011001101101000110010101100012212221222112122222121212221112112111221111212111212122111122222121112111111111111111111111", "positions_angstrom": [[4.828, 8.364, 11.5], [5.356, 6.507, 6.059], [5.517, 1.65, 9.387], [4.18, 5.397, 5.898], [1.628, 4.806, 5.826], [1.114, 8.47, 7.993], [4.774, 2.439, 10.562], [2.848, 2.682, 12.48], [8.049, 5.33, 6.27], [6.78, 2.412, 8.723], [9.194, 1.892, 15.789], [6.089, 2.103, 6.207], [2.906, 4.525, 8.122], [2.518, 5.521, 16.311], [0.042, 10.028, 6.194], [8.768, 3.015, 11.44], [5.432, 4.456, 12.947], [6.75, 5.894, 5.465], [2.818, 5.569, 9.368], [5.914, 9.369, 12.173], [1.043, 8.726, 6.4], [5.408, 7.906, 10.052], [2.514, 9.02, 5.841], [9.442, 9.755, 8.527], [0.734, 1.99, 9.583], [4.476, 9.098, 7.745], [3.308, 8.839, 11.274], [7.927, 3.803, 6.779], [1.56, 10.15, 12.653], [8.487, 1.21, 6.976], [9.693, 4.191, 10.817], [2.297, 2.079, 9.984], [0.017, 8.71, 9.15], [6.84, 7.909, 14.743], [3.513, 2.834, 6.185], [0.279, 9.487, 16.241], [9.31, 1.525, 11.788], [0.571, 7.324, 5.74], [4.574, 1.642, 6.558], [4.758, 7.742, 8.579], [2.566, 2.711, 14.114], [10.367, 1.125, 10.65], [6.15, 0.387, 10.174], [5.985, 1.374, 12.803], [0.358, 5.767, 6.179], [8.782, 5.078, 9.843], [0.871, 9.244, 10.366], [5.62, 6.753, 7.641], [9.351, 6.058, 8.705], [1.552, 6.059, 10.26], [-0.042, 5.052, 11.985], [4.083, 9.208, 6.164], [3.472, 4.558, 10.506], [1.314, 6.003, 11.896], [9.804, 0.37, 7.398], [9.661, 7.409, 9.517], [4.896, 7.964, 5.44], [0.142, 5.61, 7.8], [4.504, 1.344, 8.163], [8.169, 0.381, 11.919], [0.258, 3.522, 9.795], [0.369, 1.413, 8.103], [4.37, 0.25, 5.74], [3.305, 2.975, 10.922], [9.456, 5.36, 5.444], [1.105, 7.558, 12.319], [3.315, 7.041, 8.745], [1.724, 8.93, 11.685], [6.528, 0.314, 11.752], [8.207, 6.273, 7.591], [3.06, 4.377, 6.499], [7.349, 2.369, 7.187], [5.766, 7.628, 18.28], [9.254, 4.941, 23.365], [5.757, 7.748, 23.42], [7.398, 10.229, 19.221], [0.507, 8.899, 22.989], [9.256, 10.191, 23.366], [7.505, 3.648, 22.994], [2.501, 5.468, 12.825], [0.506, 7.429, 21.599], [0.504, 4.905, 21.407], [2.254, 4.941, 23.36], [7.861, 3.401, 14.024], [9.699, 8.294, 16.464], [2.256, 1.066, 21.89], [1.892, 9.246, 16.212], [7.508, 8.898, 22.994], [5.753, 2.498, 23.421], [5.755, 1.062, 21.896], [0.505, 3.649, 22.989], [7.503, 2.178, 21.607], [5.996, 3.624, 19.062], [2.256, 6.315, 21.891], [7.577, 4.928, 19.268], [4.014, 10.154, 21.408], [3.824, 8.459, 18.163], [2.257, 7.751, 23.416], [4.011, 4.906, 21.409], [4.006, 3.649, 22.991], [2.228, 0.437, 19.702], [2.63, 6.014, 19.517], [4.06, 10.188, 19.24], [7.506, 7.428, 21.605], [-0.011, 0.111, 17.425], [3.864, 3.54, 17.664], [7.505, 4.902, 21.41], [2.367, 6.973, 17.838], [9.531, 7.325, 18.295], [0.391, 10.06, 19.366], [4.008, 7.43, 21.602], [9.253, 1.063, 21.893], [5.608, 0.963, 19.606], [0.691, 2.954, 17.621], [9.057, 8.958, 19.371], [5.789, 8.934, 19.75], [7.505, 10.153, 21.411], [5.959, 2.926, 14.076], [5.755, 4.939, 23.368], [9.303, 0.986, 19.663], [0.442, 6.063, 17.583], [5.844, 1.485, 15.577], [0.504, 10.154, 21.407], [9.42, 2.066, 17.735], [9.259, 7.751, 23.417], [5.524, 2.227, 17.431], [4.009, 8.899, 22.991], [0.503, 2.178, 21.6], [4.281, 4.747, 19.232], [3.773, 3.498, 14.815], [0.97, 8.269, 18.708], [9.156, 6.099, 19.824], [5.757, 6.313, 21.894], [4.006, 2.18, 21.601], [9.255, 6.314, 21.892], [5.756, 10.189, 23.37], [2.257, 10.192, 23.359], [7.566, 6.454, 17.78], [2.254, 2.501, 23.415], [4.63, 6.173, 14.907], [0.832, 4.457, 16.436], [4.056, 0.612, 17.347], [9.256, 2.501, 23.418], [6.954, 9.091, 17.534], [4.539, 6.039, 17.603], [1.117, 3.27, 14.578], [0.845, 0.538, 13.88], [5.901, 4.012, 16.094], [5.806, 6.147, 19.774], [9.548, 3.034, 14.51], [10.108, 1.712, 13.215], [4.76, 7.253, 12.693], [2.432, 1.111, 14.688], [9.731, 4.678, 15.282], [4.444, 9.282, 15.055], [5.133, 7.841, 14.441], [7.572, 5.676, 15.316], [7.521, 10.199, 15.444], [8.576, 3.815, 18.052], [4.19, 5.595, 13.244], [-0.221, 10.096, 14.835], [7.413, 1.175, 17.746], [4.207, 4.812, 16.183], [3.325, 10.317, 15.865]]}, "run_times": ["melt and quench of 2 cells with the learned potential PET-MAD, 64 runs (164 atoms): 2,962 to 7,570 s each on 4 vCPUs (AMD EPYC).", "r²SCAN relaxation, 128 runs (164 atoms): 256 to 1,338 s each on 16 vCPUs (AMD EPYC, Intel Xeon).", "HSE06 single point, 4 runs (164 atoms): 573 to 1,251 s each on 16 vCPUs (AMD EPYC, Intel Xeon)."]}